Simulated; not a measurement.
{"formula": "Zr2Sb2S7", "space_group": "Imm2", "property": "surface energy and band edges", "of": {"face": "(0 1 3)", "terminations": ["S, with half a plane of S at 1.27 Å, Sb at 1.66 Å, S at 2.07 Å, S (out of ZrS) at 2.22 Å, Zr at 2.60 Å, S at 3.61 Å, Sb at 3.71 Å and S at 4.10 Å beneath it as cut", "S, with Zr (out of ZrS) at 1.78 Å, half a plane of S at 2.67 Å, S at 3.48 Å, S at 3.61 Å, Sb at 3.87 Å and Zr at 4.98 Å beneath it as cut"]}, "method": {"name": "r²SCAN+rVV10 on a slab", "program": "dft"}, "notes": ["The cut isn't flat, but goes round some atoms.", "The cut breaks 3.8 Sb–S (2.99 Å) and 3.8 Zr–S (2.72 Å) bonds per nm², for the two new faces together.", "The slab's two sides differ, so its energy and stress are their means, and any pair of numbers is in the order of the terminations.", "The slab is bare and stoichiometric. A learned potential (PET-OMat) chose its cut.", "The values leave out spin–orbit coupling.", "The remaining notes are on the crystal's structure and ground state.", "Without spin–orbit coupling, a narrow gap in r²SCAN+rVV10 of a compound of Sb, Te, Hg or Tl can be too wide as well as too narrow."], "caution": "Some of these results are doubtful; see the notes after them.", "structure": {"cell": {"a": 3.691, "b": 13.596, "c": 11.234}, "sites": [["Zr", "2a", 0, 0, 0], ["Zr", "2b", 0, 0.5, 0.2041], ["Sb", "4d", 0, 0.216, 0.4916], ["S", "2a", 0, 0, 0.5397], ["S", "4d", 0, 0.1119, 0.8238], ["S", "4d", 0, 0.3076, 0.1375], ["S", "4d", 0, 0.3884, 0.586]], "relaxed_in": "r²SCAN+rVV10", "starting_structure": "a calculated one from the Alexandria database", "slab": {"atoms": 55, "thickness_A": 18.1, "surface_cell": {"a": 3.69, "b": 21.23, "gamma": 85.0}}}, "values": {"mean_surface_energy_J_per_m2": null, "ionisation_energy_eV": null, "electron_affinity_eV": null}, "ground_state": {"method": "r²SCAN+rVV10", "program": "dft", "energy_above_hull_meV_per_atom": 88, "magnetic_order": "none"}, "notes_on_the_results": {"notes": ["As cut, the slab has an electric field inside, from a polar cut or from charge that passes between its sides, and it wasn't relaxed. Another termination of this face needn't have one. Such a field tilts a slab's levels, and makes its energy depend on its thickness. So its figures are unreliable, and none is given as a value.", "The remaining notes are on the crystal's structure and ground state.", "The crystal's relaxation moved far from the starting structure."], "on_the_method": {"known_error": "None applies, since it gives no value."}}, "run_times": {"this_property": ["The learned potential PET-OMat, first guess at the structure, which DFT may not use (11 atoms): 9 s on 4 vCPUs (AMD EPYC).", "The learned potential PET-OMat, screening and relaxations of candidate slabs, 5 runs (at most 128 atoms): from 60 s (1 face) to 4.7 min (15 faces) on 16 vCPUs, summing to 13 min.", "r²SCAN+rVV10 single point, 6 runs (cell with vacuum): from 17 s (33 atoms, 12 k-points) to 51 s (55 atoms, 6 k-points) on 16 vCPUs, summing to 2.9 min.", "r²SCAN+rVV10 single point, 7 runs: from 10 s (11 atoms, 54 k-points) to 40 s (22 atoms, 8 k-points, cell with vacuum) on 4 vCPUs, summing to 2.1 min.", "r²SCAN+rVV10 relaxation in a fixed cell, 3 runs (cell with vacuum): from 16 s (22 atoms, 10 k-points, 8 steps) to 59 s (33 atoms, 10 k-points, 6 steps) on 16 vCPUs, summing to 2.2 min.", "r²SCAN+rVV10 single point with band energies (33 atoms, 12 k-points, bands at 21 k-points, cell with vacuum): 41 s on 16 vCPUs (AMD EPYC).", "r²SCAN+rVV10 single point with band energies, 2 runs (11 atoms, bands at 1 k-point): 9 s (24 k-points) and 11 s (81 k-points) on 4 vCPUs (AMD EPYC).", "HSE06 single point with band energies (11 atoms, 81 k-points, bands at 6 k-points): 42 s on 16 vCPUs (AMD EPYC).", "HSE06 single point (22 atoms, 8 k-points, cell with vacuum): 46 s on 16 vCPUs (AMD EPYC).", "Together these used 5.5 vCPU-hours.", "These runs were for 5 cuts of its faces together."]}}